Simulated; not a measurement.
{"formula": "Bi4In2S9", "space_group": "P-3c1", "property": "Seebeck coefficient against doping and temperature", "of": {"carriers": "holes"}, "method": {"name": "Boltzmann equation at a constant relaxation time, on HSE06's bands with spin–orbit coupling, as our own script fitted them to its levels and r²SCAN's", "program": "The DFT code and BoltzTraP2 26.3.1", "known_error": "In our tests on 16 doped crystals with gaps under 1 eV in r²SCAN, it missed 66 measured coefficients by 20 μV/K in the median, and nine in ten by under 70. Our checks add no k-points between the lines that a note describes, so a value can occasionally be off by several times what they show, above all where many bands cross near an edge, as in a supercell."}, "notes": ["Each mass is that of one parabolic band with as many holes and the same conductivity or Seebeck coefficient. Those are of the holes alone, and count the undoped crystal's own among them.", "The values without an axis are for grains of all orientations side by side.", "While one sign of carrier conducts, the coefficient depends on how the relaxation time changes with energy, and not on its length. The second set of values has scattering in proportion to the density of states, which in doped crystals missed measurements by more, nearly always falling short, and sometimes had the wrong sign.", "The highest power factor is sought among the dopings of 10¹⁷ to 10²¹ per cm³ that give the coefficient the carriers' own sign, and leave the Fermi level within 0.5 eV of the gap.", "Doping only moves the Fermi level in the static crystal's bands, which is crude at 10²¹ per cm³. Phonon drag and polarons are left out, and whether the crystal can be so doped or so heated isn't calculated.", "The remaining notes are on the crystal's structure and ground state.", "The ground state's band edges weren't searched for again with spin–orbit coupling, so its gap with that may be too wide. The ground state's two gaps alone don't show whether spin–orbit coupling has inverted the bands.", "Without spin–orbit coupling, the gap in r²SCAN+rVV10 of a compound of Pb, Bi or Po can be far wider than the real one, as it is in PbTe and Bi₂Te₃.", "With spin–orbit coupling a gap in r²SCAN+rVV10 is usually too narrow, unless the bands are inverted, so it needn't be nearer the real one than the gap without."], "caution": "Some of these results are doubtful; see the notes after them.", "structure": {"cell": {"a": 6.896, "c": 18.559}, "sites": [["Bi", "4d", "1/3", "2/3", 0.02], ["Bi", "4d", "1/3", "2/3", 0.3137], ["In", "4c", 0, 0, 0.1509], ["S", "6f", 0.2833, 0, 0.25], ["S", "12g", 0.0316, 0.348, 0.9142]], "relaxed_in": "r²SCAN+rVV10", "starting_structure": "a calculated one from the Alexandria database"}, "values": {"net_doping_per_cm3": [1e+18, 1e+19, 1e+20, 1e+21], "seebeck_coefficient_microvolt_per_K": {"300 K": [435, 243, null, 18], "600 K": [529, 333, 153, 39], "900 K": [473, 388, 202, 64]}, "seebeck_coefficient_with_scattering_by_density_of_states_microvolt_per_K": {"300 K": [384, 194, null, -23], "600 K": [470, 274, 96, -29], "900 K": [345, 322, 136, -17]}, "seebeck_coefficient_by_axis_microvolt_per_K": {"a": {"300 K": [441, 249, 93, 20], "600 K": [539, 343, 164, 43], "900 K": [424, 400, 214, 71]}, "c": {"300 K": [430, 237, null, 14], "600 K": [518, 321, 139, null], "900 K": [543, 373, 184, null]}}, "conductivity_over_relaxation_time_1e18_per_ohm_m_s": {"300 K": [0.044, 0.43, 3.8, 20], "600 K": [0.038, 0.38, 3.4, 18], "900 K": [0.037, 0.31, 2.9, 16]}, "conductivity_over_relaxation_time_by_axis_1e18_per_ohm_m_s": {"a": {"300 K": [0.033, 0.33, 3.1, 20], "600 K": [0.03, 0.3, 2.9, 18], "900 K": [0.032, 0.27, 2.5, 15]}, "c": {"300 K": [0.065, 0.64, 5.4, 19], "600 K": [0.054, 0.53, 4.6, null], "900 K": [0.045, 0.41, 3.6, null]}}, "undoped_seebeck_coefficient_microvolt_per_K": {"600 K": -199, "900 K": -123}, "undoped_seebeck_coefficient_with_scattering_by_density_of_states_microvolt_per_K": {"600 K": -429, "900 K": -269}, "undoped_seebeck_coefficient_by_axis_microvolt_per_K": {"a": {"600 K": -408, "900 K": -270}, "c": {"600 K": 472, "900 K": 373}}, "undoped_conductivity_over_relaxation_time_1e18_per_ohm_m_s": {"600 K": 0.00072, "900 K": 0.02}, "undoped_conductivity_over_relaxation_time_by_axis_1e18_per_ohm_m_s": {"a": {"600 K": 0.00082, "900 K": 0.023}, "c": {"600 K": 0.00051, "900 K": 0.014}}, "undoped_carriers_of_each_sign_per_cm3": {"600 K": 7100000000000000.0, "900 K": 2.5e+17}, "fermi_level_below_the_valence_band_top_eV": {"300 K": [-0.07, 0.0, 0.11, 0.39], "600 K": [-0.19, -0.07, 0.08, 0.36], "900 K": [-0.34, -0.16, 0.04, 0.33]}, "conductivity_mass_in_electron_masses": {"300 K": [0.65, 0.66, 0.74, 1.4], "600 K": [0.74, 0.75, 0.82, 1.6], "900 K": [0.89, 0.9, 0.98, 1.8]}, "seebeck_mass_in_electron_masses": {"300 K": [0.64, 0.64, null, 0.6], "600 K": [0.66, 0.66, 0.68, 0.65], "900 K": [0.69, 0.69, 0.7, 0.73]}, "highest_power_factor_over_relaxation_time_1e10_W_per_m_K2_s": {"300 K": null, "600 K": 8.0, "900 K": 12}, "doping_at_that_power_factor_per_cm3": {"300 K": null, "600 K": 1e+20, "900 K": 2e+20}, "seebeck_coefficient_at_that_power_factor_microvolt_per_K": {"300 K": null, "600 K": 150, "900 K": 163}, "gap_of_these_bands_eV": 0.86}, "ground_state": {"method": "r²SCAN+rVV10", "program": "dft", "energy_above_hull_meV_per_atom": 69, "magnetic_order": "none"}, "notes_on_the_results": {"notes": ["The bands are r²SCAN's, corrected by a fit to HSE06's own levels at 33 k-points. Near the edges the fit misses a point that is left out of it by about 2 meV, on average.", "The bands have a gap of 0.86 eV, against a gap of 0.62 eV in r²SCAN with spin–orbit coupling.", "The sums count the calculated bands' states within 1.2 eV of the band edges, with BoltzTraP2's limit on the Fermi function's argument (fd._FD_XMAX) set to 60. For the second set, our script finds the mean squared velocity at each energy in bins of 0.005 meV, on up to eight randomly shifted k-meshes.", "BoltzTraP2 interpolated the bands from 246 k-points that symmetry leaves distinct, and misses further points near the edges by about 2 meV. The crystal's lattice planes lie up to 18.6 Å apart, so each k-point near a band edge was put on a line of 16 across the zone, at right angles to those planes. As a check, the sums were repeated with lines of half as many, and with a Fourier series that is smoother from one line to the next, each time with other random shifts. That changes the given tables of Seebeck coefficients and conductivities by 5% or less, with a coefficient's size taken as at least 86 μV/K and at most 500. Any that it changes by over 5%, or doesn't give, is null, as is an axis's coefficient wherever its conductivity is. So is any mass or power factor that rests on one, or itself changes by over 10%, or whose best doping isn't settled.", "The undoped crystal's own electrons and holes change the coefficient by 10 μV/K or more up to 10¹⁸ per cm³ at 900 K, and the second set's often at heavier doping and lower temperature too. Those values hang on the gap, and on giving electrons and holes the same relaxation time.", "The undoped values hang on the gap, and the coefficient above all on the assumption that electrons and holes have the same relaxation time. At 600 K they hold only for a perfect crystal, since a real one's defects can outnumber so few carriers. At 300 K so few carriers cross the gap that they aren't given."]}, "run_times": {"this_property": ["r²SCAN single point (30 atoms, 36 k-points): 43 s on 4 vCPUs (Intel Xeon Platinum 8259CL).", "r²SCAN single point (30 atoms, 72 k-points): 13 s on 16 vCPUs (AMD EPYC).", "r²SCAN single point with band energies, 2 runs (30 atoms, 36 k-points): 11 s (bands at 4 k-points) and 26 s (bands at 48 k-points) on 16 vCPUs (AMD EPYC).", "r²SCAN+SOC single point with band energies, 4 runs (30 atoms, 36 k-points): from 21 s (bands at 3 k-points) to 1.7 min (bands at 14 k-points) on 16 vCPUs, summing to 5.1 min.", "Gaussian-process model of a hybrid's correction to the bands, 3 runs: 1 to 2 s each on 4 vCPUs (AMD EPYC), summing to 4 s.", "HSE06+SOC single point with band energies, 5 runs (30 atoms, 9 k-points, bands at 6 k-points, light settings): 5.0 to 10 min each on 32 vCPUs (Intel Xeon), summing to 41 min.", "r²SCAN+SOC single point with band energies, 4 runs (30 atoms, 36 k-points): from 1.8 min to 2.3 min (both of those: bands at 45 k-points) on 16 vCPUs (Intel Xeon), summing to 7.9 min.", "BoltzTraP2, band interpolation and Boltzmann transport, 3 runs (30 atoms, 14 bands): from 6 s (126 irreducible k-points) to 16 s (246 irreducible k-points) on 4 vCPUs (AMD EPYC), summing to 35 s.", "Together these used 26 vCPU-hours."]}}